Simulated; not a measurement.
{"formula": "MgFeTiO4", "space_group": "P4_1", "property": "relaxed structure and formation energy", "method": {"name": "r²SCAN+U (U = 2.5 eV on Fe and 1.4 eV on Ti)", "program": "dft", "known_error": "On oxides and halides with a U in our tests, it missed measured formation enthalpies by 0.03 eV per atom and volumes by 1% on average. Its competing phases and elements may have used any of our builds. Put on one zero, their energies agreed within 0.13 meV per atom in nine of ten, but about one magnetic run in fifty ended in another state."}, "notes": ["A learned potential took the relaxation's first steps, and DFT finished it. No distortion of lower symmetry was looked for, except any that an order of spins or orbitals brings, so the crystal may be unstable against one.", "The hull is built from a list of measured and predicted phases of these elements, in the same method. Most of those were relaxed by a learned potential and then loosely by DFT, which in a few left the potential's cell as it was.", "The energies of the metals with a U, and of O₂, F₂ and Cl₂, each have a shift that is fitted to measured formation enthalpies.", "A label such as O1 counts that element's sites, in the structure's order.", "The formation energy is relative to hcp Mg, Fe's fitted energy, Ti's fitted energy and O₂'s fitted energy.", "In our tests on oxides, the gap in r²SCAN with a U missed measured ones by 0.5 eV on average, and was about as often too wide as too narrow.", "r²SCAN+U can choose the wrong magnetic order, or give one to a crystal that really has none.", "With a U, an order of the d orbitals can distort a crystal far more than it really does."], "caution": "Some of these results are doubtful; see the notes after them.", "structure": {"cell": {"a": 5.973, "c": 8.502}, "sites": [["Mg", "4a", 0.0002, 0.2517, 0], ["Fe", "4a", 0.2534, 0.5004, 0.7482], ["Ti", "4a", 0.2429, 0.7524, 0.1243], ["O", "4a", 0.0004, 0.2419, 0.2458], ["O", "4a", 0.009, 0.2505, 0.7529], ["O", "4a", 0.2404, 0.4952, 0.4958], ["O", "4a", 0.2507, 0.4955, 0.0035]], "relaxed_in": "r²SCAN+U (U = 2.5 eV on Fe and 1.4 eV on Ti)", "before_relaxation": {"source": "a calculated one from the Open Quantum Materials Database", "space_group": "P4_122", "cell": {"a": 5.967, "c": 8.466}, "sites": [["Mg", "4a", 0, 0.2502, 0], ["Fe", "4b", 0.5, 0.2499, 0], ["Ti", "4c", 0.2466, 0.2466, 0.375], ["O", "8d", 0.0048, 0.2464, 0.7547], ["O", "8d", 0.2464, 0.496, 0.0031]]}}, "values": {"formation_energy_eV_per_atom": -2.721, "energy_above_hull_meV_per_atom": 14, "band_gap_eV": 2.26, "gap_is_direct": false, "least_direct_gap_eV": 2.36, "density_g_per_cm3": 4.21, "volume_Å3_per_atom": 10.83, "magnetic_order": "ferromagnetic", "kind_of_order_is_decided_in_this_method": false, "net_moment_μB_per_formula_unit": 4.0, "dimensions_of_bonding": 3, "is_polar": false, "nearest_neighbours_Å": {"Ti–O": 1.83, "Fe–O": 2.07, "Mg–O": 2.08}, "neighbours": {"Mg": "6 O (1 at 2.08, 4 at 2.09 and 1 at 2.10 Å) [MgO₆ octahedron]", "Fe": "6 O at 2.07 to 2.17 Å [FeO₆ octahedron]", "Ti": "4 O at 1.83 to 1.86 Å [TiO₄ tetrahedron]", "O1 and O2": "1 Ti at 1.84 to 1.86 Å, 2 Mg at 2.08 to 2.10 Å and 1 Fe at 2.09 to 2.16 Å", "O3 and O4": "1 Ti at 1.83 to 1.85 Å, 1 Mg at 2.09 Å and 2 Fe at 2.07 to 2.17 Å"}, "shortest_distances_of_other_pairs_Å": {"Fe–Fe": 2.98, "Mg–Fe": 2.98, "Mg–Mg": 3.01, "Mg–Ti": 3.47, "Fe–Ti": 3.49, "Ti–Ti": 3.62}, "lowest_mixture_of_other_formulas": [{"formula": "MgTiO3", "space_group": "R-3", "share_of_atoms": 0.714, "formation_energy_eV_per_atom": -3.251, "structure_is_from": "the Materials Project"}, {"formula": "Fe3O4", "space_group": "Imma", "share_of_atoms": 0.25, "formation_energy_eV_per_atom": -1.65, "structure_is_from": "the Materials Project"}, {"formula": "Fe", "share_of_atoms": 0.036}], "energy_above_that_mixture_meV_per_atom": 14}, "notes_on_the_results": {"notes": ["The crystal's structure is within 0.1 Å of space group P4_122.", "The crystal's relaxation began in space group P4_122 with 28 atoms in the primitive cell, and didn't keep that symmetry.", "Through its 6 O, Mg shares edges with 2 Mg and 4 Fe, and corners with 6 Ti. Through its 6 O, Fe shares edges with 4 Mg and 2 Fe, and corners with 6 Ti. Through its 4 O, Ti shares corners with 6 Mg and 6 Fe.", "Another structure of this formula, one from the Materials Project in space group Cm, lies 73 meV per atom above the crystal.", "The lowest calculated mixture of competing phases rests on the fitted energy of Fe, with which that metal's compounds are usually off by 0.1 eV for each of its atoms, and seldom by over 0.3. Alloys and other metal-rich compounds of Fe are left out in r²SCAN+U, and one of them might lower the mixture.", "The magnetic order is undecided, since the lowest states are too close to rank with confidence.", "The gap depends on the order: in r²SCAN+U and on the same k-points, another state, with opposed spins and no net moment, has a gap that is 0.21 eV wider.", "Occupations of the d shells' natural orbitals, out of 1 for each spin, with U = 2.5 eV on Fe and 1.4 eV on Ti: Fe, majority 1.00 × 3, 0.99 × 2 and minority 0.97, 0.13, 0.09, 0.04 × 2; Ti, majority 0.26 × 2, 0.25, 0.19 × 2 and minority 0.25, 0.24 × 2, 0.17 × 2.", "The electrons with a U may settle in several states, and this is the lowest that a search found in this cell. The orbitals with a U have less symmetry than the starting structure, and the atoms were free to follow.", "The band gap is indirect, from a point near k = (0.5, 0.5, 0.25) to Γ. Both edges of the gap belong to the minority spin. The least direct gap within one spin lies at Γ. Here k is in the reciprocal axes of the conventional cell."]}, "run_times": {"relaxation_and_ground_state": ["The learned potential PET-OMat, first guess at the structure, which DFT may not use (28 atoms): 9 s on 4 vCPUs (Intel Xeon).", "r²SCAN+U single point, 9 runs (28 atoms): from 13 s (36 k-points, light settings) to 50 s (36 k-points, spin-polarised) on 4 vCPUs, summing to 4.7 min.", "r²SCAN+U single point, 8 runs (spin-polarised, light settings): from 15 s (28 atoms, 36 k-points) to 41 s (56 atoms, 16 k-points) on 16 vCPUs (AMD EPYC), summing to 3.4 min.", "r²SCAN+U search for the lowest filling of the orbitals, 3 runs (28 atoms, 8 k-points, spin-polarised, light settings): 38 s to 7.2 min each on 4 vCPUs (Intel Xeon), summing to 9.9 min.", "r²SCAN+U relaxation, 7 runs (spin-polarised): from 16 s (28 atoms, 36 k-points, 2 steps) to 2.7 min (56 atoms, 96 k-points, 2 steps) on 16 vCPUs, summing to 6.9 min.", "r²SCAN+U single point with band energies, 2 runs (28 atoms, 192 k-points, spin-polarised): 40 s (bands at 9 k-points) and 59 s (bands at 55 k-points) on 16 vCPUs (AMD EPYC).", "Together these used 4.2 vCPU-hours."]}}